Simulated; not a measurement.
{"formula": "La2Hf2O7", "space_group": "Fd-3m", "property": "point defect", "of": {"defect": "Nd on La's site"}, "method": {"name": "r²SCAN supercell at one k-point, searched from several starting structures in PBEsol, corrected for its size, and set against HSE06's band edges, with the 4f electrons of Nd held in the core, as many as Nd³⁺ has", "program": "VASP 6.6.1, with our DFT code for the band edges and the permittivity, and pydefect 0.10.1 for the correction", "known_error": "This sort of defect wasn't checked systematically, but donors' levels deeper than 0.1 eV were 0.4 eV from measured ones on average, and anion vacancies' 0.6 eV; any level at which the 4f shell of Nd gains or loses an electron is missing, and so is any charge that needs one; formation energies were 0.5 eV off for Schottky and Frenkel pairs, nearly all in halides, and a like calculation of neutral oxygen vacancies was 0.8 eV off."}, "notes": ["O₂ is taken as no richer than at 1000 K and 1 bar, and all else is at 0 K.", "An electron that might trap itself beside it wasn't sought. Only the nearest neighbours are listed, so longer bonds may be left out. HSE06 often makes so wide a gap too narrow, by a few tenths of an eV or, in the widest, by over 2 eV, so levels may lie further from one edge or both than is given, and one just inside the true gap may be missed. The edges' error also passes into the formation energies of charged states, and of those with a shallow or localised carrier.", "The remaining notes are on the crystal's structure and ground state.", "The gap in r²SCAN is typically 20 to 30% too narrow, by our tests."], "caution": "Some of these results are doubtful; see the notes after them.", "structure": {"origin_choice": 2, "cell": {"a": 10.773}, "sites": [["La", "16c", 0, 0, 0], ["Hf", "16d", 0.5, 0.5, 0.5], ["O", "8a", 0.125, 0.125, 0.125], ["O", "48f", 0.42, 0.125, 0.125]], "relaxed_in": "r²SCAN", "starting_structure": "a calculated one from the Materials Project"}, "values": {"host_band_gap_eV": 5.98, "stable_charges": [0], "further_charges_may_be_stable": true, "transition_levels": [], "formation_energy_with_fermi_level_at_valence_band_top_eV": {"0": 0.02}, "formation_energy_with_fermi_level_in_mid_gap_eV": 0.02, "growth_for_these_energies": {"favours_the_defect": "most", "chemical_potentials_from_elements_at_0_K_eV": {"Nd": -0.15, "La": -0.42}, "in_equilibrium_with": ["solid Nd₂Hf₂O₇ from the Materials Project"]}}, "ground_state": {"method": "r²SCAN", "program": "our DFT code", "energy_above_hull_meV_per_atom": 0, "magnetic_order": "none"}, "notes_on_the_results": {"notes": ["Charges from +2 to −2 were calculated, in a supercell of 88 atoms whose images lie 10.8 Å apart. There, at one mean-value k-point, away from Γ, VASP relaxed 16 defect structures with PBEsol, and then, with r²SCAN, the best at each charge that the defect held. A relaxation stops, often at its first step in the second functional, once it is predicted to gain under 4 meV more in the first or 8 meV in the second, and that gain is counted. One that runs out of steps may have up to 50 meV left. The size correction (after Kumagai and Oba) uses a static permittivity of 27.", "Aligned by the mean electrostatic potential, HSE06's valence-band top lies 0.73 eV below r²SCAN's, and its conduction-band bottom 0.39 eV above r²SCAN's, whose gap is 4.86 eV with the supercell's settings. These values leave out spin–orbit coupling, which narrows the ground state's gap by 0.06 eV. Unless it is said below, a deep level stays put while those edges move, so its depth changes by that edge's shift.", "At a charge of 0, it has 8 O at 2.31 to 2.65 Å, where La had 8 O at 2.33 to 2.64 Å. At a charge of −2, it has 8 O at 2.30 to 2.71 Å, where La had 8 O at 2.33 to 2.64 Å. At a charge of +1 the defect has the localised hole. 69% of its orbital is on one O, with 6% on another O nearby. The first O's 2 bonds to Hf, of 2.09 Å, lengthen by 0.07 Å, its bond to Nd, of 2.61 Å, lengthens by 0.41 Å, and its bond to La, of 2.64 Å, lengthens by 0.14 Å. The O moves 0.21 Å relative to those neighbours.", "The following capture's numbers are only for information, and aren't settled, since the energy of one of its two charges isn't. At a charge of −2 the defect can capture a hole from the valence-band top, which frees 4.81 eV. The atoms then move, by 3.0 amu^½ Å in mass-weighted distance, and give 1.07 eV to phonons, so the emission peaks at 3.75 eV. Of that relaxation, 0.25 eV is the correction for the cell's size, mostly for the ions' polarisation beyond it. The motion and its forces are only those within the cell. By the forces that set off that motion, the phonons' mean energy is 53 meV, and so the Huang–Rhys factor is 20. That makes the band 0.56 eV wide at half its height in the cold, and 0.64 eV at 300 K. The two states' parabolas cross 3.3 eV up, which is the classical barrier to capture without light. Any error in HSE06's gap passes into these energies. This capture is at the level (−1/−2), 4.81 eV above the valence-band top and 1.17 eV below the conduction-band bottom. That isn't among the levels above, since the state at a charge of −1 misses being stable by 0.26 eV where it comes nearest. In that state, with one unpaired electron and 64% of the atoms' spin on four Hf, it has 8 O at 2.30 to 2.69 Å, where La had 8 O at 2.33 to 2.64 Å.", "The 4f electrons of Nd are held in the core, so any band edge, level or trapping that they would bring is left out. Much of the conduction-band bottom lies on La, whose 4f levels r²SCAN misplaces, so the defect's levels are less sure than usual.", "At a charge of −2, but for the move of the conduction-band bottom to HSE06's, electrons are bound hardly more deeply than in the perfect crystal, if at all, and may lie on the host. So that charge isn't counted. A hole traps itself beside it by 0.68 eV, and in the perfect crystal by 0.57 eV, so the defect hardly binds it, and the energy and levels at a charge of +1 aren't counted. Whether a charge more negative than 0 is stable isn't known, since that turns on an energy that this method can't give.", "These numbers aren't settled, and are only for information. With the Fermi level at the valence-band top, the formation energy came out at 0.25 eV at a charge of +2, −0.66 eV at +1, 5.36 eV at −1 and 10.17 eV at −2. A localised carrier's energy is from an orbital of the distorted cell without it, and moves with its band edge from r²SCAN to HSE06. Counted from the valence-band top, the runs put the level (+1/0) at 0.68 eV and the level (0/−2) at 5.08 eV.", "The remaining notes are on the crystal's structure and ground state.", "Learned potentials relaxed some other structures of this formula and put them higher, and DFT didn't calculate them, so one may still be lower."]}, "run_times": {"this_property": ["Our DFT code, HSE06 single point with band energies (22 atoms, 16 k-points, bands at 1 k-point): 55 s on 16 vCPUs (AMD EPYC).", "Our DFT code, r²SCAN single point with band energies (22 atoms, 4×4×4 k-mesh, bands at 4 k-points): 9 s on 4 vCPUs (AMD EPYC).", "Our DFT code, r²SCAN DFPT Γ-point phonons, permittivity and Born charges with their ground state (22 atoms, 3×3×3 k-mesh, further k-points of its own for the field's response): 45 s on 16 vCPUs (AMD EPYC).", "pydefect, finite-size charge corrections, 24 runs: 2 to 8 s each on 4 vCPUs, summing to 82 s.", "Its runs, timed or not, include those on the perfect crystal, and any on an element, but not those behind its hull of competing phases."]}}